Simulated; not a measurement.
{"formula": "Ba3SrSi8O8N8", "space_group": "P1", "property": "orbital make-up of the electronic states", "method": {"name": "r²SCAN, with Löwdin's projections of the states", "program": "our DFT code", "known_error": "In our tests on 61 crystals, our DFT code and VASP agreed within 0.05 eV on a centre and 1 point on a share nine times in ten, but another choice of orbitals often changes a share by 10 to 60% of itself, and typically moves a centre by 0.1 eV, or by 0.3 for an early metal's d and 0.7 for a metal's p."}, "notes": ["Our DFT code projects the states on free atoms' orbitals, made orthogonal by Löwdin's method, and our own script averages over energy, so counts and shares are approximate.", "A shell's centre is the mean energy of the middle 80% of its filled states, over all its element's atoms, and its marks are the means around their 10% and 90% points. Its count includes its share of the bonds, so a formally empty shell has one too.", "What a shell has below the lowest energy that is counted, as in the 2s bands of N, O and F, is left out, so its count can be short.", "Energies are from the valence-band top, and states are counted down to −12 eV, or −17 for Ba 5p. A shell may have gaps between its marks, so its centre is a mean and needn't be a level. Weight in a distant band can pull a mark far out, and the centre too.", "The shares of the highest filled and the lowest empty state are means over any states that are degenerate with them. Those within 0.3 eV can differ, since a flatter band nearby can outweigh that state.", "The rest of the states lies in shells that aren't named, such as most elements' outer s, or in no orbital, as between the atoms. Most metals' empty p shells aren't projected on, so their neighbours' counts and shares take in part of that weight.", "The empty d shells of Ba and Sr are projected on for the shares, and not for the counts.", "The d shells of Ba and Sr are wide enough to take in part of the neighbours' states, so their weight in the filled states can be too high.", "These states are calculated without spin–orbit coupling, which would split Ba 5p.", "The remaining notes are on the crystal's structure and ground state.", "The gap in r²SCAN is typically 20 to 30% too narrow, by our tests."], "structure": {"cell": {"a": 4.805, "b": 5.502, "c": 14.326, "alpha": 88.92, "beta": 89.24, "gamma": 90.03}, "sites": [["Ba", "1a", 0, 0, 0], ["Ba", "1a", 0.0043, 0.5052, 0.4449], ["Ba", "1a", 0.5022, 0.9864, 0.4973], ["Sr", "1a", 0.4815, 0.4734, 0.9388], ["Si", "1a", 0.4417, 0.9837, 0.7758], ["Si", "1a", 0.4461, 0.4908, 0.672], ["Si", "1a", 0.4679, 0.2013, 0.1717], ["Si", "1a", 0.4668, 0.6947, 0.2652], ["Si", "1a", 0.9642, 0.9992, 0.2714], ["Si", "1a", 0.9709, 0.5023, 0.1678], ["Si", "1a", 0.9436, 0.2961, 0.7708], ["Si", "1a", 0.9473, 0.7995, 0.6767], ["O", "1a", 0.0059, 0.0434, 0.3813], ["O", "1a", -0.0123, 0.3685, 0.878], ["O", "1a", 0, 0.8746, 0.5687], ["O", "1a", 0.0348, 0.5503, 0.0585], ["O", "1a", 0.508, 0.1465, 0.0623], ["O", "1a", 0.508, 0.6224, 0.3739], ["O", "1a", 0.4889, 0.913, 0.8842], ["O", "1a", 0.5048, 0.4409, 0.563], ["N", "1a", 0.1136, 0.7202, 0.2409], ["N", "1a", 0.0909, 0.0127, 0.7499], ["N", "1a", 0.1162, 0.2221, 0.1998], ["N", "1a", 0.0933, 0.5143, 0.6971], ["N", "1a", 0.5877, 0.2713, 0.7485], ["N", "1a", 0.5914, 0.7731, 0.7002], ["N", "1a", 0.6164, 0.9776, 0.242], ["N", "1a", 0.619, 0.4806, 0.1941]], "relaxed_in": "r²SCAN", "starting_structure": "a calculated one from the Materials Project"}, "values": {"filled_shells": {"Ba 5p": {"electrons_per_atom": 5.9, "centre_eV": -11.07, "lower_mark_eV": -11.6, "upper_mark_eV": -10.0}, "Si 3p": {"electrons_per_atom": 1.1, "centre_eV": -4.52, "lower_mark_eV": -7.2, "upper_mark_eV": -2.3}, "O 2p": {"electrons_per_atom": 5.3, "centre_eV": -2.39, "lower_mark_eV": -4.6, "upper_mark_eV": -1.0}, "N 2p": {"electrons_per_atom": 4.6, "centre_eV": -3.52, "lower_mark_eV": -7.4, "upper_mark_eV": -0.6}}, "shares_within_0.3_eV_of_the_valence_band_top_percent": {"N 2p": 70, "O 2p": 24, "Si 3p": 1, "Ba 5d": 1, "the rest": 4}, "shares_within_0.3_eV_of_the_conduction_band_bottom_percent": {"Ba 5d": 92, "O 2p": 4, "Si 3p": 2, "N 2p": 1, "the rest": 2}, "shares_of_the_highest_filled_state_percent": {"N 2p": 77, "O 2p": 17, "Si 3p": 1, "Ba 5d": 1, "the rest": 4}, "shares_of_the_lowest_empty_state_percent": {"Ba 5d": 93, "O 2p": 3, "Si 3p": 2, "the rest": 2}}, "ground_state": {"method": "r²SCAN", "program": "our DFT code", "energy_above_hull_meV_per_atom": 3, "magnetic_order": "none"}, "notes_on_the_results": {"notes": ["The highest energy at which Ba 5p holds most of the states is −10.63 eV, and the next band begins 2.10 eV above that."]}, "run_times": {"this_property": ["Our DFT code, r²SCAN single point with density of states, 2 runs (28 atoms, 75 k-points, 480-point k-mesh for the density of states): 2.7 to 3.1 min each on 16 vCPUs (AMD EPYC).", "Of these, the runs added for the analysis of the shells (methods run: r²SCAN) used 49 vCPU-minutes.", "Of these, the runs added for the analysis of the band edges (methods run: r²SCAN) used 43 vCPU-minutes.", "A calculation may also rest on runs that weren't added for it."]}}